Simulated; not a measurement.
{"material": "KTaO₃/NaTa₀.₂₅Nb₀.₇₅O₃ on KTaO₃(001)", "family": "junctions of perovskite oxides", "design": {"substrate": "KTaO3", "face": "001", "first": "KTaO3", "second": "NaTa0.25Nb0.75O3"}, "junction": "KTaO₃/NaTa₀.₂₅Nb₀.₇₅O₃ on KTaO₃(001)", "structure": "perovskite", "substrate": "KTaO₃", "face": "(001)", "method": {"program": "dft", "version": "0.2.0 for most permittivities and relaxations of superlattices", "settings": "PAW at 520 eV. Each layer is relaxed in r²SCAN as a strained bulk crystal. Its band edges are those of a dielectric-dependent hybrid, which is PBE0 with its share of exact exchange set once to the inverse of the layer's electronic permittivity in r²SCAN. r²SCAN adds the shifts from a finer k-mesh and from spin–orbit coupling. The potentials at the atoms of an r²SCAN superlattice line up the two layers, whose middles are held while the interfaces relax, and the barriers are the mean of its two interfaces'."}, "check_against_measurements": {"summary": "The barrier for holes was compared with five measured junctions (Schafranek et al., 2011; Treske et al., 2015; Baniecki et al., 2017; Kim et al., 2019; Hoffmann et al., 2026), which are too few for a verdict. Two of the five are photoemission values that their authors think 0.3 and 0.4 eV too small, and two more junctions were left out since laboratories disagree. Its mean error was 0.58 eV in a value, more than the measured values' mean size of 0.34 eV, and 0.43 eV in a change between two junctions, which beats predicting no change (0.73 eV) only through one of the five. Two barriers calculated as 1.1 eV were measured as 0.16 and 0.30 eV, and one calculated as −0.54 eV as 0.15 eV. HSE06, which hadn't been chosen beforehand, did better on the same five, with 0.37 eV in a value and 0.16 eV in a change. The barrier for electrons did worse than predicting no change, with a mean error of 1.2 eV on six junctions, whose values were derived from valence offsets and gaps, or from tunnelling fits that their authors call underestimates (Kim et al., 2017 and 2019; Cho et al., 2021). Alloys and the gaps are unchecked.", "properties": {"barrier for holes": {"bar": "missed, with too few cases, an error in a change of 0.43 eV, against a bar of 0.35 and 0.73 for predicting no change, and an error in a value of 0.58 eV, against a bar of 0.17", "least_change_taken_as_resolved": "0.75 eV"}}, "failed": {"barrier for electrons": "an error in a change of 0.83 eV, against a bar of 0.13 and 0.27 for predicting no change"}}, "warnings": "An alloy is one small ordered cell, the interfaces are undoped, and the atoms don't vibrate. Whether a layer could be grown, or would relax its strain, separate or take another structure, is untested. Each bulk layer keeps a centre of inversion, so a ferroelectric is calculated unpolarised. The superlattice's free planes can polarise. In five junctions with a titanate, barring their moves in the plane changed the r²SCAN line-up by up to 0.05 eV. Relaxed in the DFT code's r²SCAN, eleven alloys' lattice constants lay from 0.1% below to 0.8% above the interpolated ones, so an alloy's strains can be out by that much. Two B cations in equal amounts are in rock-salt order, whose gap may be far from a random alloy's. The layers share an AO plane at one interface and a BO₂ plane at the other, and the barriers are the mean of the two. Those planes leave no charge even where the cations' valences differ, so any electron gas is left out.", "definitions": "The barrier for electrons is the second layer's conduction edge less the first's, and that for holes is the first's valence edge less the second's. Of the four methods, the last is the result, and the only one that the check against measurements speaks of. The substrate only sets the lattice in the plane. Strain is positive under tension, against a lattice that in an alloy is interpolated linearly between calculated ones.", "barriers_from_the_first_layer_into_the_second_eV": {"r²SCAN": {"electrons": -0.402, "holes": -0.083}, "HSE06": {"electrons": -0.439, "holes": -0.11}, "dielectric-dependent hybrid": {"electrons": -0.48, "holes": -0.214}, "that hybrid with spin–orbit coupling": {"electrons": -0.341, "holes": -0.212}}, "calculated_alignment": "straddling (type I)", "layers": [{"material": "KTaO₃", "is_an_ordered_model_of_an_alloy": false, "strains_along_the_cell_vectors_in_the_plane_percent": [0.0, 0.0], "principal_strains_in_the_plane_percent": [0.0, 0.0], "strain_along_the_growth_percent": -0.0, "mean_bonds_A": {"Ta–O": 1.995}, "mean_B_O_B_angles_degrees": {"in the plane": 180.0, "across the plane": 180.0}, "electronic_permittivity_r2scan": 4.91, "share_of_exact_exchange": 0.204, "orbitals_of_the_edges_r2scan": {"valence": {"O 2p": 1.0}, "conduction": {"Ta 5d": 1.0}}, "gap_eV": {"r²SCAN": 2.626, "HSE06": 3.579, "dielectric-dependent hybrid": 3.922, "that hybrid with spin–orbit coupling": 3.775}, "structure_before_relaxing_A": {"symbols": ["O", "O", "O", "O", "O", "O", "O", "O", "O", "O", "O", "O", "Ta", "Ta", "Ta", "Ta", "K", "K", "K", "K"], "cell": [[5.643, 0.0, 0.0], [0.0, 5.643, 0.0], [0.0, 0.0, 7.98]], "positions": [[1.269675, 1.551825, -0.19951], [4.091175, 1.269675, 0.19951], [1.551825, 4.373325, -0.19951], [4.373325, 4.091175, 0.19951], [0.282136, 0.0, 1.995], [2.539364, 2.8215, 1.995], [1.269675, 1.551825, 4.18951], [4.091175, 1.269675, 3.79049], [1.551825, 4.373325, 4.18951], [4.373325, 4.091175, 3.79049], [-0.282136, 0.0, 5.985], [3.103636, 2.8215, 5.985], [0.0, 0.0, 0.0], [2.8215, 2.8215, 0.0], [0.0, 0.0, 3.99], [2.8215, 2.8215, 3.99], [2.8215, 0.0, 1.995], [0.0, 2.8215, 1.995], [2.8215, 0.0, 5.985], [0.0, 2.8215, 5.985]]}, "structure_after_relaxing_A": {"symbols": ["O", "O", "O", "O", "O", "O", "O", "O", "O", "O", "O", "O", "Ta", "Ta", "Ta", "Ta", "K", "K", "K", "K"], "cell": [[5.643, 0.0, 0.0], [0.0, 5.643, 0.0], [0.0, 0.0, 7.979833]], "positions": [[1.410542, 1.410984, 7.979311], [4.232042, 1.410516, 0.000522], [1.410958, 4.232484, 7.979311], [4.232458, 4.232016, 0.000522], [0.000791, -5.2e-05, 1.994958], [2.820709, 2.821448, 1.994958], [1.410542, 1.410984, 3.990439], [4.232042, 1.410516, 3.989395], [1.410958, 4.232484, 3.990439], [4.232458, 4.232016, 3.989395], [5.642209, 5.2e-05, 5.984875], [2.822291, 2.821552, 5.984875], [0.0, -0.0, 0.0], [2.8215, 2.8215, 0.0], [0.0, -0.0, 3.989917], [2.8215, 2.8215, 3.989917], [2.821659, -0.000217, 1.994958], [-0.000159, 2.821283, 1.994958], [2.821341, 0.000217, 5.984875], [0.000159, 2.821717, 5.984875]]}}, {"material": "NaTa₀.₂₅Nb₀.₇₅O₃", "is_an_ordered_model_of_an_alloy": true, "strains_along_the_cell_vectors_in_the_plane_percent": [2.75, 2.75], "principal_strains_in_the_plane_percent": [2.75, 2.75], "strain_along_the_growth_percent": -0.57, "mean_bonds_A": {"Ta–O": 1.997, "Nb–O": 1.999}, "mean_B_O_B_angles_degrees": {"in the plane": 164.6, "across the plane": 157.1}, "electronic_permittivity_r2scan": 5.4, "share_of_exact_exchange": 0.185, "orbitals_of_the_edges_r2scan": {"valence": {"O 2p": 0.999}, "conduction": {"O 2p": 0.017, "Nb 4d": 0.981}}, "gap_eV": {"r²SCAN": 2.141, "HSE06": 3.03, "dielectric-dependent hybrid": 3.228, "that hybrid with spin–orbit coupling": 3.221}, "structure_before_relaxing_A": {"symbols": ["O", "O", "O", "O", "O", "O", "O", "O", "O", "O", "O", "O", "Ta", "Nb", "Nb", "Nb", "Na", "Na", "Na", "Na"], "cell": [[5.643, 0.0, 0.0], [0.0, 5.643, 0.0], [0.0, 0.0, 7.640639]], "positions": [[1.269675, 1.551825, -0.191037], [4.091175, 1.269675, 0.191037], [1.551825, 4.373325, -0.191037], [4.373325, 4.091175, 0.191037], [0.282119, 0.0, 1.91016], [2.539381, 2.8215, 1.91016], [1.269675, 1.551825, 4.011357], [4.091175, 1.269675, 3.629282], [1.551825, 4.373325, 4.011357], [4.373325, 4.091175, 3.629282], [-0.282119, 0.0, 5.730479], [3.103619, 2.8215, 5.730479], [0.0, 0.0, 0.0], [2.8215, 2.8215, 0.0], [0.0, 0.0, 3.820319], [2.8215, 2.8215, 3.820319], [2.8215, 0.0, 1.91016], [0.0, 2.8215, 1.91016], [2.8215, 0.0, 5.730479], [0.0, 2.8215, 5.730479]]}, "structure_after_relaxing_A": {"symbols": ["O", "O", "O", "O", "O", "O", "O", "O", "O", "O", "O", "O", "Ta", "Nb", "Nb", "Nb", "Na", "Na", "Na", "Na"], "cell": [[5.643, 0.0, 0.0], [0.0, 5.643, 0.0], [0.001601, -4.5e-05, 7.721963]], "positions": [[1.409302, 1.409709, 7.45202], [4.233613, 1.40798, 0.270034], [1.410988, 4.234975, 7.451929], [4.235299, 4.233245, 0.269943], [0.392283, 0.000326, 1.930865], [2.43055, 2.822087, 1.929458], [1.410508, 1.412426, 4.131477], [4.231003, 1.409361, 3.59042], [1.413598, 4.233594, 4.131543], [4.234093, 4.230529, 3.590487], [5.252319, -0.000371, 5.791099], [3.214052, 2.820867, 5.792505], [-0.0, -0.0, -0.0], [2.8215, 2.8215, -0.0], [0.000801, -2.3e-05, 3.860982], [2.822301, 2.821477, 3.860982], [2.863731, -0.001091, 1.934777], [-0.04433, 2.820246, 1.934379], [2.78087, 0.001046, 5.787187], [0.045931, 2.822709, 5.787585]]}}], "superlattice": {"thicknesses_A": {"KTaO₃": 21.9, "NaTa₀.₂₅Nb₀.₇₅O₃": 25.1}, "atoms_held": [1, 3, 6, 8, 11, 14, 17, 20, 23, 26, 29, 31, 34, 36, 39, 42, 45, 48, 51, 53, 56, 59, 63, 66, 70, 73, 76, 79, 82, 85, 89, 92, 95, 98, 102, 105, 108, 111, 115, 118], "structure_before_relaxing_A": {"symbols": ["O", "O", "O", "O", "O", "O", "O", "O", "O", "O", "O", "O", "O", "O", "O", "O", "O", "O", "O", "O", "O", "O", "O", "O", "O", "O", "O", "O", "O", "O", "O", "O", "O", "Ta", "Ta", "Ta", "Ta", "Ta", "Ta", "Ta", "Ta", "Ta", "Ta", "Ta", "K", "K", "K", "K", "K", "K", "K", "K", "K", "K", "K", "O", "O", "O", "O", "O", "O", "O", "O", "O", "O", "O", "O", "O", "O", "O", "O", "O", "O", "O", "O", "O", "O", "O", "O", "O", "O", "O", "O", "O", "O", "O", "O", "O", "O", "O", "O", "O", "O", "O", "Ta", "Ta", "Ta", "Nb", "Nb", "Nb", "Nb", "Nb", "Nb", "Nb", "Nb", "Nb", "Nb", "Na", "Na", "Na", "Na", "Na", "Na", "Na", "Na", "Na", "Na", "Na", "Na", "Na"], "cell": [[5.643, 0.0, 0.0], [0.0, 5.643, 0.0], [0.005203, -0.000146, 47.04092]], "positions": [[1.415745, 1.410838, 47.040398], [1.410542, 1.410984, 7.979311], [1.410542, 1.410984, 15.959144], [4.232042, 1.410516, 7.980355], [4.232042, 1.410516, 15.960188], [1.416161, 4.232338, 47.040398], [1.410958, 4.232484, 7.979311], [1.410958, 4.232484, 15.959144], [4.232458, 4.232016, 7.980355], [4.232458, 4.232016, 15.960188], [0.000791, 5.642948, 1.994958], [5.643791, 5.642948, 9.974791], [5.643791, -5.2e-05, 17.954624], [2.820709, 2.821448, 1.994958], [2.820709, 2.821448, 9.974791], [2.820709, 2.821448, 17.954624], [1.410542, 1.410984, 3.990439], [1.410542, 1.410984, 11.970272], [1.410542, 1.410984, 19.950105], [4.232042, 1.410516, 3.989395], [4.232042, 1.410516, 11.969228], [4.232042, 1.410516, 19.949061], [1.410958, 4.232484, 3.990439], [1.410958, 4.232484, 11.970272], [1.410958, 4.232484, 19.950105], [4.232458, 4.232016, 3.989395], [4.232458, 4.232016, 11.969228], [4.232458, 4.232016, 19.949061], [5.642209, 5.2e-05, 5.984875], [5.642209, 5.2e-05, 13.964708], [2.822291, 2.821552, 5.984875], [2.822291, 2.821552, 13.964708], [2.822291, 2.821552, 21.944541], [-0.0, -0.0, -0.0], [5.643, -0.0, 7.979833], [5.643, -0.0, 15.959666], [2.8215, 2.8215, 7.979833], [2.8215, 2.8215, 15.959666], [5.643, -0.0, 3.989917], [5.643, -0.0, 11.96975], [5.643, -0.0, 19.949583], [2.8215, 2.8215, 3.989917], [2.8215, 2.8215, 11.96975], [2.8215, 2.8215, 19.949583], [2.821659, 5.642783, 1.994958], [2.821659, 5.642783, 9.974791], [2.821659, 5.642783, 17.954624], [5.642841, 2.821283, 1.994958], [5.642841, 2.821283, 9.974791], [5.642841, 2.821283, 17.954624], [2.821341, 0.000217, 5.984875], [2.821341, 0.000217, 13.964708], [5.643159, 2.821717, 5.984875], [5.643159, 2.821717, 13.964708], [5.643159, 2.821717, 21.944541], [1.408101, 1.409743, 23.605088], [1.409702, 1.409698, 31.327051], [1.411303, 1.409653, 39.049014], [4.234013, 1.407969, 24.145065], [4.235614, 1.407924, 31.867028], [4.237215, 1.407879, 39.588991], [4.233613, 1.40798, 0.270034], [1.409787, 4.235009, 23.604997], [1.411388, 4.234964, 31.32696], [1.412989, 4.234919, 39.048923], [4.235699, 4.233234, 24.144974], [4.2373, 4.233189, 31.866937], [4.238901, 4.233144, 39.5889], [4.235299, 4.233245, 0.269943], [0.392683, 0.000315, 25.805896], [0.394284, 0.00027, 33.527859], [0.395885, 0.000225, 41.249822], [2.43095, 2.822076, 25.804489], [2.432551, 2.822031, 33.526452], [2.434152, 2.821986, 41.248415], [1.410908, 1.412415, 28.006508], [1.412509, 1.41237, 35.728471], [1.41411, 1.412325, 43.450434], [4.231403, 1.40935, 27.465451], [4.233004, 1.409305, 35.187414], [4.234605, 1.40926, 42.909377], [1.413998, 4.233583, 28.006574], [1.415599, 4.233538, 35.728537], [1.4172, 4.233493, 43.4505], [4.234493, 4.230518, 27.465518], [4.236094, 4.230473, 35.187481], [4.237695, 4.230428, 42.909444], [5.251118, 5.642663, 21.944167], [5.252719, 5.642618, 29.66613], [5.25432, 5.642573, 37.388093], [5.255921, 5.642528, 45.110056], [3.214452, 2.820856, 29.667536], [3.216053, 2.820811, 37.389499], [3.217654, 2.820766, 45.111462], [5.6434, -1.1e-05, 23.875031], [5.645001, -5.6e-05, 31.596994], [5.646602, -0.000101, 39.318957], [2.8219, 2.821489, 23.875031], [2.823501, 2.821444, 31.596994], [2.825102, 2.821399, 39.318957], [2.8215, 2.8215, -0.0], [5.644201, -3.4e-05, 27.736013], [5.645802, -7.9e-05, 35.457976], [5.647403, -0.000124, 43.179939], [2.822701, 2.821466, 27.736013], [2.824302, 2.821421, 35.457976], [2.825903, 2.821376, 43.179939], [2.864131, 5.641898, 25.809808], [2.865732, 5.641853, 33.531771], [2.867333, 5.641808, 41.253734], [5.59907, 2.820235, 25.80941], [5.600671, 2.82019, 33.531373], [5.602272, 2.820145, 41.253336], [2.779669, 0.00108, 21.940255], [2.78127, 0.001035, 29.662218], [2.782871, 0.00099, 37.384181], [2.784472, 0.000945, 45.106144], [0.046331, 2.822698, 29.662616], [0.047932, 2.822653, 37.384579], [0.049533, 2.822608, 45.106542]]}, "structure_after_relaxing_A": {"symbols": ["O", "O", "O", "O", "O", "O", "O", "O", "O", "O", "O", "O", "O", "O", "O", "O", "O", "O", "O", "O", "O", "O", "O", "O", "O", "O", "O", "O", "O", "O", "O", "O", "O", "Ta", "Ta", "Ta", "Ta", "Ta", "Ta", "Ta", "Ta", "Ta", "Ta", "Ta", "K", "K", "K", "K", "K", "K", "K", "K", "K", "K", "K", "O", "O", "O", "O", "O", "O", "O", "O", "O", "O", "O", "O", "O", "O", "O", "O", "O", "O", "O", "O", "O", "O", "O", "O", "O", "O", "O", "O", "O", "O", "O", "O", "O", "O", "O", "O", "O", "O", "O", "Ta", "Ta", "Ta", "Nb", "Nb", "Nb", "Nb", "Nb", "Nb", "Nb", "Nb", "Nb", "Nb", "Na", "Na", "Na", "Na", "Na", "Na", "Na", "Na", "Na", "Na", "Na", "Na", "Na"], "cell": [[5.643, 0.0, 0.0], [0.0, 5.643, 0.0], [0.005203, -0.000146, 47.04092]], "positions": [[1.412659, 1.408628, 46.91299], [1.410542, 1.410984, 7.979311], [1.410294, 1.410638, 15.945985], [4.232042, 1.410516, 7.980355], [4.232299, 1.411247, 15.9653], [1.416694, 4.233478, 46.912996], [1.410958, 4.232484, 7.979311], [1.410275, 4.232767, 15.945988], [4.232458, 4.232016, 7.980355], [4.232267, 4.232201, 15.965292], [0.07009, 5.640885, 2.007334], [5.643791, 5.642948, 9.974791], [5.673083, 0.000326, 17.946982], [2.754002, 2.81951, 2.009483], [2.820709, 2.821448, 9.974791], [2.785776, 2.821797, 17.944304], [1.411274, 1.409357, 4.020586], [1.410542, 1.410984, 11.970272], [1.423854, 1.398357, 20.004552], [4.233052, 1.409376, 3.97548], [4.232042, 1.410516, 11.969228], [4.23295, 1.411138, 19.891108], [1.411319, 4.230903, 4.020628], [1.410958, 4.232484, 11.970272], [1.423784, 4.245431, 20.004542], [4.232799, 4.231082, 3.97549], [4.232458, 4.232016, 11.969228], [4.232802, 4.232832, 19.89114], [5.632802, -0.000847, 5.989994], [5.642209, 5.2e-05, 13.964708], [2.832286, 2.820672, 5.99084], [2.822291, 2.821552, 13.964708], [2.949717, 2.822032, 21.906519], [-0.016844, -0.002933, 0.013552], [5.643, 0.0, 7.979833], [5.64516, 0.000223, 15.953907], [2.8215, 2.8215, 7.979833], [2.819235, 2.821718, 15.953863], [5.647613, -0.001391, 3.997194], [5.643, 0.0, 11.96975], [5.642674, 0.000294, 19.937131], [2.817701, 2.820202, 3.998004], [2.8215, 2.8215, 11.96975], [2.838698, 2.821766, 19.935263], [2.817959, 5.64119, 2.001782], [2.821659, 5.642783, 9.974791], [2.821546, 5.643256, 17.948409], [5.646506, 2.81877, 2.001644], [5.642841, 2.821283, 9.974791], [5.647384, 2.821782, 17.945846], [2.823373, -0.000722, 5.989262], [2.821341, 0.000217, 13.964708], [5.641539, 2.820709, 5.98925], [5.643159, 2.821717, 13.964708], [5.657808, 2.821961, 21.913002], [1.463211, 1.383368, 23.718924], [1.409702, 1.409698, 31.327051], [1.409219, 1.413214, 39.047558], [4.271716, 1.419324, 24.058964], [4.235614, 1.407924, 31.867028], [4.23534, 1.406899, 39.585743], [4.232025, 1.405554, 0.111819], [1.464045, 4.26134, 23.718452], [1.411388, 4.234964, 31.32696], [1.415648, 4.238124, 39.047426], [4.27251, 4.223643, 24.058938], [4.2373, 4.233189, 31.866937], [4.241733, 4.232195, 39.585862], [4.235802, 4.229098, 0.111819], [0.338882, 0.000212, 25.817708], [0.394284, 0.00027, 33.527859], [0.388855, 0.006624, 41.243756], [2.487014, 2.822417, 25.809902], [2.432551, 2.822031, 33.526452], [2.444035, 2.828303, 41.242321], [1.41151, 1.413492, 28.001089], [1.412509, 1.41237, 35.728471], [1.372522, 1.456514, 43.415569], [4.233181, 1.411379, 27.486118], [4.233004, 1.409305, 35.187414], [4.196704, 1.371223, 42.938043], [1.412717, 4.231464, 28.001375], [1.415599, 4.233538, 35.728537], [1.462759, 4.277713, 43.415647], [4.234159, 4.231417, 27.486347], [4.236094, 4.230473, 35.187481], [4.279798, 4.191498, 42.93858], [5.471031, 5.643522, 21.908788], [5.250823, 5.642931, 29.672715], [5.25432, 5.642573, 37.388093], [5.361976, 5.635799, 45.110844], [3.216246, 2.821212, 29.673288], [3.216053, 2.820811, 37.389499], [3.115984, 2.813932, 45.113075], [5.693155, 0.000259, 23.873827], [5.645001, -5.6e-05, 31.596994], [5.646191, 0.002107, 39.314293], [2.84315, 2.82178, 23.879998], [2.823501, 2.821444, 31.596994], [2.826766, 2.823896, 39.314261], [2.837758, 2.818588, 0.011911], [5.640534, 0.000512, 27.745503], [5.645802, -7.9e-05, 35.457976], [5.657454, 0.001517, 43.171762], [2.828959, 2.822041, 27.744641], [2.824302, 2.821421, 35.457976], [2.817842, 2.823309, 43.171859], [2.855172, 5.642524, 25.780138], [2.865732, 5.641853, 33.531771], [2.864264, 5.629571, 41.256687], [5.630645, 2.821455, 25.824631], [5.600671, 2.82019, 33.531373], [5.607303, 2.805742, 41.255886], [2.839065, 9.8e-05, 21.897837], [2.782714, 0.001018, 29.659408], [2.782871, 0.00099, 37.384181], [2.818854, 0.010944, 45.120012], [0.045486, 2.822439, 29.664604], [0.047932, 2.822653, 37.384579], [0.013257, 2.831447, 45.120056]]}}, "run_times": ["r²SCAN relaxation of a strained layer in the DFT code, 4 runs (20 atoms): 20 to 146 s each on 16 vCPUs (AMD EPYC, Intel Xeon).", "r²SCAN bands and permittivity of a strained layer in the DFT code, 2 runs (20 atoms): 50 to 169 s each on 16 vCPUs (AMD EPYC, Intel Xeon).", "r²SCAN, HSE06, dielectric-dependent hybrid and spin–orbit levels of a strained layer in the DFT code, 2 runs (20 atoms): 105 to 275 s each on 16 vCPUs (AMD EPYC, Intel Xeon).", "r²SCAN relaxation of the superlattice (120 atoms): 205 s on 16 vCPUs (AMD EPYC)."]}